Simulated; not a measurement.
{"formula": "Nb2Ge", "space_group": "I4/mcm", "property": "electric field gradients and quadrupole couplings", "method": {"name": "r²SCAN", "program": "dft", "known_error": "In our tests on 74 crystals, 83 quadrupole couplings of various elements lay typically 10% from the measured ones, and within 25% four times in five, though small ones can be far off."}, "notes": ["The gradients are for atoms at rest. Vzz is the tensor's principal value of largest size. A coupling is the size of eQVzz/h, for the isotope's tabulated quadrupole moment Q (Stone, IAEA, INDC(NDS)-0833, 2021)."], "caution": "Some of these results are doubtful; see the notes after them.", "values": {"sites": {"Nb": {"Vzz_1e21_V_per_m2": 2.62, "asymmetry": 0.86, "Vzz_axis": "at right angles to c", "isotope": "93Nb", "quadrupole_coupling_size_MHz": 20.3, "highest_NQR_line_MHz": 3.17}, "Ge": {"Vzz_1e21_V_per_m2": 13.1, "asymmetry": 0.0, "isotope": "73Ge", "quadrupole_coupling_size_MHz": 61.9, "highest_NQR_line_MHz": 10.3}}}, "structure": {"cell": {"a": 6.195, "c": 5.325}, "sites": [["Nb", "8h", 0.1595, 0.6595, 0], ["Ge", "4a", 0, 0, 0.25]], "relaxed_in": "r²SCAN", "starting_structure": "a calculated one from the Alexandria database"}, "ground_state": {"method": "r²SCAN", "program": "dft", "energy_above_hull_meV_per_atom": 85, "magnetic_order": "none"}, "notes_on_the_results": {"notes": ["By Löwdin's projections, Nb's d orbitals hold 4.31 electrons, and dxy + dx²−y² − (dxz + dyz)/2 − dz² is +0.04, with z along the axis of Vzz. These counts move charge from anions to cations, so they compare only between sites with like neighbours, and to about 0.03 electron. A positive imbalance makes Vzz more positive, but uneven p orbitals, which aren't counted, often outweigh it.", "At Ge, a coarser mesh of k-points may change the gradient by up to a quarter, or by 0.04 × 10²¹ V/m² where it is small.", "Where the asymmetry is near 1, Vzz's sign and axis say little.", "The remaining notes are on the crystal's structure and ground state.", "The crystal lies 85 meV per atom above another structure of this formula, one from Alexandria in space group Pnma."]}, "run_times": {"this_property": ["r²SCAN single point with electric field gradients (6 atoms, 16×16×16 k-mesh): 7 s on 16 vCPUs (AMD EPYC).", "r²SCAN single point with electric field gradients (6 atoms, 1,944 k-points): 14 s on 4 vCPUs (AMD EPYC).", "r²SCAN single point (6 atoms, 864 k-points): 11 s on 4 vCPUs (AMD EPYC).", "Together these used 3.5 vCPU-minutes."]}}